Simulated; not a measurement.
{"series": "A molecule parts over two of the surface's atoms (the etchant: HX; the proton's relay: none; the surface: Pt(111), with a quarter layer of O in fcc hollows (2×2); the earlier steps: 1 × HX on one O; the atoms to which its halves are drawn: Pt and OH)", "what_changes": "the halogen X", "about": "These values are gathered from the members' own records, and the series may have further members that aren't given here. A pair of members is compared in the methods that have both. The methods disagree on it if two put it in opposite orders, each by more than any stated margin, and it's otherwise too close to tell if one is within that margin. Signs are counted likewise. A percentage is null where the mean size is within the margin. Agreement between methods doesn't show that they're right.", "quantities": [{"quantity": "the adsorption energy, in eV", "methods_and_checks": ["Plane-wave PAW DFT on slabs in the DFT code, with no zero-point terms. A learned potential proposed the structures, r²SCAN+rVV10 converged them, and any other method is a single point on those. This sort of step hasn't been checked against measurements. Where 17 saddles from the same search were set against experiments, mostly for small molecules on silicon and metals, r²SCAN+rVV10's energy from the gas was off by 0.38 eV on average (70% of their mean size), and too low in 16. In a related check of 14 measured bonds of H, O, Cl and I atoms to metals, r²SCAN+rVV10 overbound by a mean 12% (28% in the four with a halogen), where RPBE erred by 5%. RPBE has no dispersion term, so can put a state that dispersion binds, as it does a large adsorbed molecule, far too high. The methods' agreement is therefore also counted without it."], "members": [{"member": "F", "note": "Its own record lists a doubt.", "rev-vdW-DF2": -0.4, "RPBE": -0.04}, {"member": "Cl", "note": "Its own record lists a doubt.", "rev-vdW-DF2": -0.31, "RPBE": 0.17}, {"member": "Br", "note": "Its own record lists a doubt.", "rev-vdW-DF2": -0.48, "RPBE": 0.14}]}, {"quantity": "the reaction energy, in eV", "methods_and_checks": ["Plane-wave PAW DFT on slabs in the DFT code, with no zero-point terms. A learned potential proposed the structures, r²SCAN+rVV10 converged them, and any other method is a single point on those. This sort of step hasn't been checked against measurements. Where 17 saddles from the same search were set against experiments, mostly for small molecules on silicon and metals, r²SCAN+rVV10's energy from the gas was off by 0.38 eV on average (70% of their mean size), and too low in 16. In a related check of 14 measured bonds of H, O, Cl and I atoms to metals, r²SCAN+rVV10 overbound by a mean 12% (28% in the four with a halogen), where RPBE erred by 5%. RPBE has no dispersion term, so can put a state that dispersion binds, as it does a large adsorbed molecule, far too high. The methods' agreement is therefore also counted without it."], "members": [{"member": "F", "note": "Its own record lists a doubt. It's to the lowest product found, which is at another bond or site than the path. The path's own is +0.50 eV in r²SCAN+rVV10.", "r²SCAN+rVV10": 0.4, "rev-vdW-DF2": 0.39, "RPBE": 0.12}, {"member": "Cl", "note": "Its own record lists a doubt. It's to the lowest product found. The path's own is -0.97 eV in r²SCAN+rVV10. r²SCAN+rVV10 chose that product, and in RPBE the record's other one is lower.", "r²SCAN+rVV10": -1.03, "rev-vdW-DF2": -1.0, "RPBE": -0.97}, {"member": "Br", "note": "Its own record lists a doubt.", "r²SCAN+rVV10": -1.64, "rev-vdW-DF2": -1.56, "RPBE": -1.35}], "agreement": {"margin": 0.03, "all methods but RPBE": {"on_each_member's_sign": {"agree": 3, "disagree": 0}, "on_each_pair's_order": {"agree": 3, "disagree": 0}}, "all methods": {"on_each_member's_sign": {"agree": 3, "disagree": 0}, "on_each_pair's_order": {"agree": 3, "disagree": 0}}, "rev-vdW-DF2 against r²SCAN+rVV10": {"on_each_member's_sign": {"agree": 3, "disagree": 0}, "on_each_pair's_order": {"agree": 3, "disagree": 0}, "mean_difference": 0.0333, "mean_absolute_difference_as_percent_of_the_mean_size": 3.9, "mean_absolute_difference_in_changes_between_members_as_percent_of_their_mean_size": 4.4}, "RPBE against r²SCAN+rVV10": {"on_each_member's_sign": {"agree": 3, "disagree": 0}, "on_each_pair's_order": {"agree": 3, "disagree": 0}, "mean_difference": 0.0233, "mean_absolute_difference_as_percent_of_the_mean_size": 20.5, "mean_absolute_difference_in_changes_between_members_as_percent_of_their_mean_size": 27.9}}}]}